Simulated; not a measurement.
{"formula": "Sr5Ta4O15", "space_group": "P-3m1", "property": "quasiparticle band gap", "method": {"name": "G₀W₀ from r²SCAN, without phonons or spin–orbit coupling, but for the values that name the coupling", "program": "dft", "known_error": "In our tests on 47 oxides of early transition metals, G₀W₀ from r²SCAN was nearly always too wide: by 0.3 eV on average against ten band gaps, and by 1.2 against 37 edges of absorption. With Ti, V or Cr that is probably partly because our basis is incomplete."}, "notes": ["For the gap with spin–orbit coupling, each band edge is moved as the coupling moves it in r²SCAN.", "Excitons absorb light below this gap: by some tens of meV in a covalent semiconductor, by up to several tenths of an eV in an oxide, and by 1 to 4 eV where molecular ions or separate groups, such as NO₂⁻ or VO₄³⁻, hold them.", "The DFT code gives the quasiparticle levels, and our own scripts extrapolate them in plane waves and k-points and interpolate them onto a denser mesh of k-points."], "caution": "The crystal's structure or ground state is in some doubt; see the notes after the results.", "values": {"band_gap_eV": 5.15, "gap_type": "indirect, but nearly direct", "valence_top_at": "A", "conduction_bottom_at": "Γ", "least_direct_gap_eV": 5.2, "least_direct_gap_at": "A", "numerical_error_eV": 0.08, "quasiparticle_weight_at_valence_top": 0.77, "quasiparticle_weight_at_conduction_bottom": 0.82, "gap_between_the_same_states_in_r²SCAN_eV": 3.56, "gap_between_the_same_states_with_bare_exchange_eV": 13.4, "band_gap_with_spin_orbit_eV": 5.04, "least_direct_gap_with_spin_orbit_eV": 5.07}, "measured": ["Measured: band gap 4.75 eV (powder).", "Measured: band gap 4.75 eV (hexagonal, powder).", "Measured: band gap 4.51 eV (powder, optical absorption)."], "structure": {"cell": {"a": 5.661, "c": 11.538}, "sites": [["Sr", "1a", 0, 0, 0], ["Sr", "2d", "1/3", "2/3", 0.2219], ["Sr", "2d", "1/3", "2/3", 0.5598], ["Ta", "2c", 0, 0, 0.3179], ["Ta", "2d", "1/3", "2/3", 0.8952], ["O", "3e", 0.5, 0, 0], ["O", "6i", 0.1651, 0.8349, 0.8074], ["O", "6i", 0.1687, 0.8313, 0.3908]], "relaxed_in": "r²SCAN", "starting_structure": "a calculated one from the Materials Project"}, "ground_state": {"method": "r²SCAN", "program": "dft", "energy_above_hull_meV_per_atom": 14, "band_gap_eV": 3.56, "band_gap_with_spin_orbit_eV": 3.45, "magnetic_order": "none"}, "notes_on_the_results": {"notes": ["At their nearest, the two edges' k-points lie 0.27 Å⁻¹ apart.", "Other k-points, in another valley or along a flat band, lie so near an edge in energy that whether the gap is direct is too close to tell. Taken at face value, the conduction band is 0.05 eV higher at A than at Γ.", "On 18 k-points, with the screening and the empty bands cut off at 100 eV, G₀W₀'s gap is an unconverged 4.80 eV. Extrapolating the mesh, from 9 and 18 points, changes that by 0.00 eV. Extrapolating the basis, by runs with harder PAW files and cutoffs of up to 260 eV on a coarser mesh, and by a remainder that is fitted to higher cutoffs in small cells, changes it by +0.35 eV. The numerical error is about ±0.08 eV, mostly from the basis.", "The remaining notes are on the crystal's structure and ground state.", "The crystal lies 14 meV per atom above another structure of this formula, one from the Materials Project in space group P-3c1."]}, "run_times": {"this_property": ["G₀W₀@r²SCAN quasiparticle energies with their ground state, 3 runs (24 atoms): from 18 s (4 k-points, 823 bands, 100 eV screening cutoff) to 37 s (4 k-points, 906 bands, 105 eV screening cutoff) on 4 vCPUs (AMD EPYC), summing to 79 s.", "G₀W₀@r²SCAN quasiparticle energies with their ground state, 2 runs (24 atoms): 26 s (18 k-points, 823 bands, 100 eV screening cutoff) and 31 s (4 k-points, 1,665 bands, 165 eV screening cutoff) on 16 vCPUs (AMD EPYC).", "G₀W₀@r²SCAN quasiparticle energies with their ground state (24 atoms, 4 k-points, 3,173 bands, 260 eV screening cutoff): 59 s on 60 vCPUs (Intel Xeon).", "r²SCAN single point with band energies (24 atoms, 36 k-points, bands at 5 k-points): 9 s on 4 vCPUs (AMD EPYC).", "r²SCAN+SOC single point with band energies (24 atoms, 36 k-points, with a search for the band edges over many further k-points): 25 s on 16 vCPUs (AMD EPYC).", "Together these used 87 vCPU-minutes."]}}